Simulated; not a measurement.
{"formula": "La2YSc", "space_group": "Pmmm", "property": "relaxed structure and formation energy", "method": {"name": "r²SCAN", "program": "dft", "known_error": "On alloys and other crystals with few anions or none in our tests, it missed measured formation enthalpies by 0.05 eV per atom and volumes by 1.5% on average. Its competing phases and elements may have used any of our builds. Put on one zero, their energies agreed within 0.13 meV per atom in nine of ten, but about one magnetic run in fifty ended in another state."}, "notes": ["A learned potential took the relaxation's first steps, and DFT finished it. No distortion of lower symmetry was looked for, except any that an order of spins or orbitals brings, so the crystal may be unstable against one.", "The hull is built from a list of measured and predicted phases of these elements, in the same method. Most of those were relaxed by a learned potential and then loosely by DFT, which in a few left the potential's cell as it was.", "In our tests the cohesive energies of 22 transition metals missed by 0.4 eV per atom on average, and a compound carries its elements' errors in proportion.", "The states at the Fermi level are averaged over about 0.1 eV.", "The formation energy is relative to double hcp La, hcp Y (ferromagnetic in r²SCAN, unlike the real metal; the moments lower that metal by about 40 meV per Y atom) and hcp Sc (ferromagnetic in r²SCAN, unlike the real metal; the moments lower that metal by about 40 meV per Sc atom).", "Our list of phases has no other structure of this formula, so none was compared."], "values": {"formation_energy_eV_per_atom": 0.064, "energy_above_hull_meV_per_atom": 64, "cohesive_energy_eV_per_atom": 3.94, "band_gap_eV": 0.0, "states_at_fermi_level_per_eV_per_atom": 0.99, "unenhanced_sommerfeld_coefficient_mJ_per_K2_per_mol_of_atoms": 2.34, "density_g_per_cm3": 5.19, "volume_Å3_per_atom": 32.93, "magnetic_order": "none", "dimensions_of_bonding": 3, "is_polar": false, "nearest_neighbours_Å": {"La–Sc": 3.44, "La–Y": 3.6}, "neighbours": {"La": "4 Sc at 3.44 Å, 4 La (1 at 3.54, 2 at 3.80 and 1 at 4.13 Å) and 4 Y at 3.60 Å", "Y": "8 La at 3.60 Å, 2 Y at 3.80 Å and 2 Sc at 3.84 Å [cuboctahedron]", "Sc": "8 La at 3.44 Å, 2 Sc at 3.80 Å and 2 Y at 3.84 Å [cuboctahedron]"}, "lowest_mixture_of_other_formulas": [{"formula": "La", "share_of_atoms": 0.5}, {"formula": "Sc", "share_of_atoms": 0.25}, {"formula": "Y", "share_of_atoms": 0.25}], "energy_above_that_mixture_meV_per_atom": 64}, "structure": {"cell": {"a": 3.805, "b": 4.508, "c": 7.679}, "sites": [["La", "2q", 0, 0, 0.2692], ["Y", "1f", 0.5, 0.5, 0], ["Sc", "1h", 0.5, 0.5, 0.5]], "relaxed_in": "r²SCAN", "before_relaxation": {"source": "a calculated one from the Alexandria database", "space_group": "Pmmm", "cell": {"a": 3.745, "b": 4.609, "c": 7.521}, "sites": [["La", "2q", 0, 0, 0.2654], ["Y", "1f", 0.5, 0.5, 0], ["Sc", "1h", 0.5, 0.5, 0.5]]}}, "notes_on_the_results": {"notes": ["No lower state came from starting with parallel or opposed spins."]}, "run_times": {"relaxation_and_ground_state": ["The learned potential PET-MAD, first guess at the structure, which DFT may not use (4 atoms): 16 s on 4 vCPUs (Intel Xeon).", "r²SCAN single point, 17 runs: from 8 s (4 atoms, 256 k-points, light settings) to 51 s (8 atoms, 126 k-points, spin-polarised, light settings) on 4 vCPUs (Intel Xeon), summing to 6.3 min.", "r²SCAN relaxation (4 atoms, 288 k-points, 9 steps): 25 s on 4 vCPUs (Intel Xeon).", "r²SCAN relaxation (4 atoms, 1,680 k-points, 6 steps): 23 s on 16 vCPUs (Intel Xeon).", "r²SCAN single point with band energies (4 atoms, 336 k-points, bands at 258 k-points): 20 s on 4 vCPUs (Intel Xeon).", "Together these used 35 vCPU-minutes."]}}